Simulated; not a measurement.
{"formula": "KO2", "space_group": "Immm", "property": "relaxed structure and ground state", "method": {"name": "PBE0", "program": "dft", "in_general": "The crystal is relaxed with density functional theory in a plane-wave PAW code, using PBE0, a hybrid functional with a quarter of exact exchange, with spin. DFT starts from a learned potential's guess (PET-MAD or PET-OMat) where that lies near the starting structure, and from the starting structure too where the guess goes far. A few collinear magnetic orders are tried wherever a moment survives, and the relaxation keeps the starting symmetry unless such an order lowers it. All this is at 0 K, for perfectly ordered crystals, without zero-point energy, spin–orbit coupling, a Hubbard U or long-range dispersion forces. Here r²SCAN relaxes each crystal first and searches its magnetic orders. PBE0 then relaxes it again on a coarser k-mesh, and its energy is corrected to the usual mesh by the change that r²SCAN shows between the two. In HSE06, where we tested it, that leaves an error of about 2 meV per atom in an insulator, and up to 20 in a metal. Where both functionals give a crystal no moments and a gap of over 0.15 eV, and r²SCAN shows that the coarser mesh displaces its structure, that is corrected in the same way."}, "caution": "Some of these results are doubtful; see the notes after them.", "structure": {"cell": {"a": 3.765, "b": 4.13, "c": 6.846}, "sites": [["K", "2a", 0, 0, 0], ["O", "4i", 0, 0, 0.4039]], "relaxed_in": "PBE0", "starting_structure": "a measured one from the Crystallography Open Database", "before_relaxation": {"space_group": "I4/mmm", "cell": {"a": 4.033, "c": 6.699}, "sites": [["K", "2a", 0, 0, 0], ["O", "4e", 0, 0, 0.4045]]}}, "values": {"volume_Å3_per_atom": 17.74, "density_g_per_cm3": 2.22, "formation_energy_eV_per_atom": -0.835, "band_gap_eV": 3.09, "least_direct_gap_eV": 3.42, "magnetic_order": "antiferromagnetic", "net_spin_moment_μB_per_formula_unit": 0.0, "largest_atomic_spin_moment_μB": 0.31}, "measured": ["Measured at an unlisted temperature, in space group I4/mmm: a = 4.033 Å and c = 6.699 Å (Abrahams and Kalnajs, Acta Crystallographica 8, 503, 1955; COD 2310803). The relaxed volume is 2.3% smaller. The relaxed crystal is less symmetric than the measured one: its cell's shape differs by strains of up to 6.1%."], "notes_on_the_results": {"notes": ["Relaxed KO₂: space group Immm, 3 atoms in the primitive cell, 17.74 Å³ per atom, 2.22 g/cm³", "The crystal began in space group I4/mmm with 3 atoms in the primitive cell, and lost some of that symmetry.", "Neighbours: K has 10 O (2 at 2.76 and 8 at 2.87 Å). O has 1 O at 1.32 Å and 5 K (1 at 2.76 and 4 at 2.87 Å). The shortest K–K distance is 3.76 Å.", "Formation energy: −0.835 eV per atom, from bcc K (space group Im-3m) and O₂ molecules.", "Magnetism: antiferromagnetic, with no net moment. Spins are parallel out to 1.32 Å, and opposed in half of the O–O pairs at 3.50 Å and in all at 3.76 Å. The moments within atomic spheres, whose radii are about 0.4 of each atom's shortest bond and so grow with it, are O ±0.31 μB. r²SCAN searched the magnetic orders from five collinear starts, and its best with opposed spins was then relaxed in PBE0, as were parallel spins. In PBE0 it lies 1.1 meV per O below them. r²SCAN ranked the orders without a gap, which changes the couplings, so an order that wasn't tried in PBE0 may lie lower. In r²SCAN itself, the best order with opposed spins lies 3.2 meV per O above parallel spins.", "r²SCAN had relaxed the crystal to 16.80 Å³ per atom.", "The first relaxation, in r²SCAN, ended with no gap, so PBE0 was also started from the starting structure. That start ended within 4 meV per atom of the first, which is too near to rank them on these k-meshes. The first one's result is given.", "Band gap (PBE0): 3.09 eV, indirect. The least direct gap is 3.42 eV. That is in the zone of the magnetic cell, which is twice as large as the crystal's primitive cell and folds its bands. On this structure r²SCAN's gap is 0.48 eV, and its least direct gap is 0.79 eV."]}, "run_times": {"this_calculation": ["r²SCAN single point, 28 runs: from 3 s (3 atoms, 200 k-points, spin-polarised) to 32 s (6 atoms, 2,304 k-points, spin-polarised) on 4 vCPUs, summing to 4.3 min.", "r²SCAN single point, 3 runs (6 atoms, spin-polarised): from 7 s (960 k-points) to 14 s (2,304 k-points) on 16 vCPUs (AMD EPYC), summing to 29 s.", "r²SCAN relaxation, 5 runs (spin-polarised): from 6 s (3 atoms, 800 k-points, 6 steps) to 49 s (3 atoms, 4,500 k-points, 5 steps) on 4 vCPUs, summing to 2.2 min.", "PBE0 single point, 4 runs (6 atoms, spin-polarised): from 9 s (64 k-points) to 77 s (256 k-points) on 16 vCPUs, summing to 2.2 min.", "PBE0 relaxation, 4 runs (6 atoms, spin-polarised): from 9 s (81 k-points, 2 steps) to 2.4 min (256 k-points, 6 steps) on 16 vCPUs (AMD EPYC), summing to 5.0 min.", "PBE0 single point (3 atoms, 6×6×6 k-mesh, spin-polarised): 17 s on 16 vCPUs (AMD EPYC).", "PBE0 relaxation (3 atoms, 6×6×6 k-mesh, spin-polarised, 5 steps): 90 s on 16 vCPUs (AMD EPYC).", "r²SCAN single point with band energies, 2 runs (6 atoms, 960 k-points, spin-polarised): 12 s (bands at 43 k-points) and 16 s (bands at 356 k-points) on 16 vCPUs (AMD EPYC).", "PBE0 single point with band energies (6 atoms, 64 k-points, bands at 2 k-points, spin-polarised): 13 s on 16 vCPUs (AMD EPYC).", "Together these used 3.1 vCPU-hours."]}}